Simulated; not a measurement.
{"formula": "Y2Rh4GaSi3", "space_group": "P-4m2", "property": "vacancy", "of": {"defect": "Y vacancy", "charge": 0}, "method": {"name": "r²SCAN supercell, relaxed in a fixed cell", "program": "dft", "known_error": "In 25 pure metals the vacancy's energy was 0.3 eV from the measured one on average and up to 1.1 eV off; no alloy or metallic compound was checked, and of magnetic compounds only two oxides, whose O vacancies were 0.3 and 0.9 eV too high."}, "structure": {"cell": {"a": 4.116, "c": 9.829}, "sites": [["Y", "2g", 0, 0.5, 0.2527], ["Rh", "1a", 0, 0, 0], ["Rh", "1b", 0.5, 0.5, 0], ["Rh", "2g", 0, 0.5, 0.6357], ["Ga", "1c", 0.5, 0.5, 0.5], ["Si", "1d", 0, 0, 0.5], ["Si", "2g", 0, 0.5, 0.8728]], "relaxed_in": "r²SCAN", "starting_structure": "a calculated one from the Alexandria database"}, "values": {"formation_energy_with_its_atom_put_in_its_element_eV": null, "element_as": null, "change_of_net_moment_muB": null}, "ground_state": {"method": "r²SCAN", "program": "dft", "energy_above_hull_meV_per_atom": 42, "magnetic_order": "none"}, "notes_on_the_results": {"notes": ["Its energy isn't settled. Of the 57 atoms over 5.2 Å away, it moves 4 by more than the 0.5 Å that is allowed. The largest such move is Ga's 1.14 Å, so the supercell may be too small for it, or the crystal unstable. In a supercell of 80 atoms that repeats every 11.6 Å, the calculation gave 3.38 eV for the vacancy, against hcp Y (space group P6_3/mmc, ferromagnetic in r²SCAN, unlike the real metal; the moments lower that metal by about 40 meV per Y atom). A lone vacancy's energy in this crystal may be very different, so nothing here counts as a value. A learned potential (PET-OMat) gave DFT its first guess."]}, "run_times": {"this_property": ["The learned potential PET-OMat, relaxations of a supercell with a vacancy (79 atoms, 1 defect position): 53 s on 16 vCPUs (AMD EPYC).", "r²SCAN relaxation in a fixed cell, 4 runs (16 k-points): from 34 s (79 atoms, 5 steps) to 4.5 min (79 atoms, 12 steps) on 16 vCPUs, summing to 10 min.", "r²SCAN single point, 8 runs (79 atoms): from 61 s (16 k-points) to 11 min (5×5×5 k-mesh) on 16 vCPUs, summing to 24 min.", "r²SCAN single point, 2 runs (10 atoms): 12 s (128 k-points) and 41 s (1,000 k-points) on 4 vCPUs (Intel Xeon).", "Together these used 9.5 vCPU-hours.", "Its runs, timed or not, include those on the perfect crystal, but not any shared ones behind its element's energy."]}}